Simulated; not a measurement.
{"formula": "CaNTe", "space_group": "P2_1/c", "property": "band gap", "method": {"name": "HSE06, without phonons or spin–orbit coupling, but for the values that name the coupling", "program": "dft", "known_error": "In our tests on 150 semiconductors to which it gave 1 to 4 eV, HSE06 missed the measured gap by 0.3 eV on average, and was up to about 1 eV too narrow in ionic ones."}, "notes": ["The change that spin–orbit coupling makes to the gap is from HSE06 made self-consistent with it.", "In our tests on 16 gaps under 4 eV, HSE06 with the coupling was 0.2 eV narrower than measured on average, and it can be 1 eV narrower in an ionic crystal.", "Coordinates of k are in the reciprocal axes of the conventional cell."], "structure": {"cell": {"a": 9.361, "b": 4.4, "c": 8.878, "beta": 103.75}, "sites": [["Ca", "4e", 0.1619, 0.2485, 0.4156], ["N", "4e", 0.4471, 0.0596, 0.4868], ["Te", "4e", 0.1853, 0.7498, 0.1714]], "relaxed_in": "r²SCAN+rVV10", "starting_structure": "a calculated one from the Alexandria database"}, "values": {"band_gap_eV": 2.38, "gap_type": "indirect", "valence_top_at": "Γ", "conduction_bottom_at": "zone-boundary point k = (0.5, 0, 0)", "least_direct_gap_eV": 2.46, "least_direct_gap_at": "zone-boundary point k = (0.5, 0, 0)", "band_gap_with_spin_orbit_eV": 2.14, "least_direct_gap_with_spin_orbit_eV": 2.24}, "ground_state": {"method": "r²SCAN+rVV10", "program": "dft", "energy_above_hull_meV_per_atom": 102, "band_gap_eV": 1.73, "band_gap_with_spin_orbit_eV": 1.52, "magnetic_order": "none"}, "run_times": {"this_property": ["HSE06 single point with band energies, 2 runs (12 atoms): 12 s (12 k-points, bands at 1 k-point) and 22 s (30 k-points, bands at 7 k-points) on 16 vCPUs (AMD EPYC).", "HSE06+SOC single point with band energies (12 atoms, 12 k-points, bands at 1 k-point): 51 s on 16 vCPUs (AMD EPYC).", "Together these used 23 vCPU-minutes."]}}